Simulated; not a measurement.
{"material": "Zr₂Rh on 3C-SiC(001)", "family": "contacts to silicon carbide", "design": {"semiconductor": "3C-SiC", "face": "(001)", "contact": "Zr2Rh"}, "name": "Zr₂Rh on 3C-SiC(001)", "semiconductor": "3C-SiC", "semiconductor_face": "(001)", "contact": "Zr2Rh", "contact_structure": "relaxed from COD 1524522", "contact_space_group": "I4/mcm", "spin": "none, so any magnetic order is left out", "terminating_element": null, "segregated_element": null, "method": "Periodic cells of alternating semiconductor and contact, each with two interfaces and its own orientation of the contact, which takes the strain. The learned potential PET-MAD chose each cell's endings and arrangement. Our DFT code then relaxed all but the semiconductor's middle in r²SCAN (PAW, 480 eV). A barrier joins r²SCAN's Fermi level to the bulk's HSE06 band edges through the electrostatic potential in that middle, with spin–orbit coupling in the valence edge. It and the interface energy are means of the cell's two interfaces. The interface energy is against the bulk semiconductor and the strained contact, whose strain energy is the learned potential's, at the chemical potentials given, which are in the middle of any range that is left free, and against the pure element for any added atoms. That with no reservoir has each cell at the potentials that favour it least, of those that the two crystals allow. A relaxation has settled once its forces are under 0.12 eV/Å and the next step promises under 0.03 eV, or once they are under 0.35 eV/Å and two steps have gained under 0.03 eV.", "check_against_measurements": {"summary": "This method failed its comparison with measurements on such contacts. Against 8 published barriers of cleanly laid or reacted contacts on bare 6H-SiC, it was 0.39 eV off (root mean square), and 0.18 eV too high on average. Seven more, on oxygen-covered 3C-SiC, were 0.71 eV too low. Over all 15, the difference between two contacts was 0.51 eV off, which is worse than the 0.41 eV of predicting none, and had the right sign in only 12 of 23 pairs that differ by 0.2 eV or more. Most compounds, and interface energies, are unchecked. The calculated gaps are 0.11 to 0.14 eV under the measured ones in Hara's thesis (Kyoto University). So these values are this method's, and aren't known to be a real contact's.", "properties": {}}, "notes": ["every interface is clean and at 0 K; the search lets the outer 3 to 4 Å of each crystal mix, which for a reactive metal can take up most or all of the contact, as that may be only 11 Å thick", "the search is short and can miss the lowest arrangement, and the barriers have no image lowering or band bending", "the k-mesh is shifted to leave out the zone's centre, so states at a band's very edge aren't sampled; a negative barrier means that the Fermi level lies in the band, and its size is rough", "VASP supplied the band edges' small steps from the k-mesh to the true extrema, and the spin–orbit shift"], "electron_barrier_eV": 0.37, "hole_barrier_eV": 1.85, "hse06_band_gap_eV": 2.22, "interface_energy_J_per_m2": 1.31, "interface_energy_with_no_reservoir_J_per_m2": 1.73, "values_are": "means over the cells", "cells_without_a_result": 0, "barrier_standard_error_eV": 0.16, "barrier_standard_error_is": "from the 0.27 eV by which such a contact's cells usually scatter", "chemical_potentials_against_the_elements_eV": {"Si": -0.36, "C": -0.36, "Zr": -0.44, "Rh": -0.89}, "cells": [{"contact_face": "(301)", "contact_strains_percent": [1.6, -5.1], "area_angstrom2": 56.9, "formula": "C54Rh12Si61Zr23", "electron_barrier_eV": 0.34, "hole_barrier_eV": 1.88, "interface_energy_J_per_m2": 1.27, "rough_electron_barriers_at_the_semiconductors_upper_and_lower_faces_from_the_field_in_its_middle_eV": [0.21, 0.48], "k_mesh": [6, 4, 1], "largest_force_eV_per_angstrom": 0.133, "relaxation_settled": true, "thickest_mixed_layer_angstrom": 0.9, "contact_atoms": 35, "contact_atoms_over_3.6_angstrom_from_the_semiconductors": 19, "structure_from_the_learned_potential": {"lattice_angstrom": [[-6.157, 0.0, 0.0], [-3.079, -9.236, 0.0], [1.599, 0.003, 33.756]], "species": ["Zr", "Zr", "Rh", "Zr", "Zr", "Rh", "Zr", "Zr", "Si", "Rh", "Zr", "Si", "Si", "Si", "Si", "Si", "Si", "C", "C", "C", "C", "C", "C", "Si", "Si", "Si", "Si", "Si", "Si", "C", "C", "C", "C", "C", "C", "Si", "Si", "Si", "Si", "Si", "Si", "C", "C", "C", "C", "C", "C", "Si", "Si", "Si", "Si", "Si", "Si", "C", "C", "C", "C", "C", "C", "Si", "Si", "Si", "Si", "Si", "Si", "C", "C", "C", "C", "C", "C", "Si", "Si", "Si", "Si", "Si", "Si", "C", "C", "C", "C", "C", "C", "Si", "Si", "Si", "Si", "Si", "Si", "C", "C", "C", "C", "C", "C", "Si", "Si", "Si", "Si", "Si", "Si", "C", "C", "C", "C", "C", "C", "Si", "Si", "Si", "Si", "Si", "Si", "C", "C", "C", "C", "C", "C", "Si", "Si", "Si", "Si", "Si", "Si", "Rh", "Zr", "Zr", "Rh", "Zr", "Zr", "Rh", "Zr", "Zr", "Rh", "Zr", "Zr", "Rh", "Zr", "Zr", "Rh", "Zr", "Zr", "Rh", "Zr", "Zr", "Rh", "Zr", "Zr", "Rh"], "cartesian_positions_angstrom": [[-7.18, -7.355, -14.783], [-3.103, -1.203, -14.701], [-5.333, -5.605, -14.115], [-7.369, -3.809, -13.386], [-6.202, -0.892, -13.016], [-5.006, -8.18, -12.944], [-2.993, -6.492, -12.684], [-4.287, -3.551, -12.685], [-7.226, -8.543, -12.335], [-3.008, -1.396, -12.072], [-6.13, -6.109, -11.446], [-1.9, -4.504, -10.416], [-1.334, -1.556, -10.403], [-4.755, -1.514, -10.39], [-4.284, -7.798, -10.397], [-8.046, -7.729, -10.232], [-4.316, -4.586, -10.209], [-7.665, -6.118, -9.309], [-4.652, -6.198, -9.29], [-1.534, -3.047, -9.263], [-1.51, -0.037, -9.264], [-4.618, -3.027, -9.219], [-4.652, -0.028, -9.213], [-3.071, 0.001, -8.201], [-3.078, -6.148, -8.193], [-6.163, -3.092, -8.172], [-3.066, -3.023, -8.161], [-6.162, -6.157, -8.17], [-0.014, -0.026, -8.121], [-3.076, -4.605, -7.107], [-6.16, -7.696, -7.102], [-6.154, -4.626, -7.088], [-3.081, -7.684, -7.086], [-3.072, -1.51, -7.07], [-6.167, -1.561, -7.057], [-4.613, -4.616, -5.995], [-7.697, -4.62, -5.995], [-4.622, -7.688, -5.993], [-7.696, -7.694, -5.993], [-4.617, -1.538, -5.985], [-1.543, -1.538, -5.975], [-1.542, -3.083, -4.9], [-1.539, 0.008, -4.9], [-4.615, -3.08, -4.903], [-4.619, 0.004, -4.902], [-7.696, -6.156, -4.905], [-4.618, -6.153, -4.904], [-6.157, -6.157, -3.81], [-6.157, -3.079, -3.81], [-3.079, -6.157, -3.81], [-3.079, -3.079, -3.81], [-3.079, 0.0, -3.81], [0.0, 0.0, -3.81], [-6.157, -4.618, -2.721], [-6.157, -1.539, -2.721], [-3.079, -4.618, -2.721], [-3.079, -1.539, -2.721], [-6.157, -7.696, -2.721], [-3.079, -7.696, -2.721], [-4.618, -7.696, -1.633], [-4.618, -4.618, -1.633], [-7.696, -7.696, -1.633], [-1.539, -4.618, -1.633], [-1.539, -1.539, -1.633], [-4.618, -1.539, -1.633], [-4.618, -6.157, -0.544], [-4.618, -3.079, -0.544], [-7.696, -6.157, -0.544], [-1.539, -3.079, -0.544], [-1.539, 0.0, -0.544], [-4.618, 0.0, -0.544], [-3.079, -9.236, 0.544], [-3.079, -6.157, 0.544], [-6.157, -9.236, 0.544], [-6.157, -6.157, 0.544], [-6.157, -3.079, 0.544], [-3.079, -3.079, 0.544], [-3.079, -7.696, 1.633], [-3.079, -4.618, 1.633], [-6.157, -7.696, 1.633], [-6.157, -4.618, 1.633], [-6.157, -1.539, 1.633], [-3.079, -1.539, 1.633], [-4.618, -1.539, 2.721], [-7.696, -7.696, 2.721], [-1.539, -1.539, 2.721], [-4.618, -7.696, 2.721], [-4.618, -4.618, 2.721], [-1.539, -4.618, 2.721], [-7.696, -9.236, 3.81], [-7.696, -6.157, 3.81], [-4.618, -9.236, 3.81], [-4.618, -6.157, 3.81], [-4.618, -3.079, 3.81], [-1.539, -3.079, 3.81], [-3.082, -3.087, 4.893], [-6.155, -9.222, 4.891], [-6.153, -3.086, 4.894], [-3.08, -9.225, 4.892], [-3.085, -6.165, 4.902], [-6.15, -6.166, 4.898], [-3.082, -1.528, 5.962], [-6.155, -1.528, 5.966], [-6.138, -4.638, 5.994], [-3.096, -4.634, 6.0], [-6.14, -7.692, 6.02], [-3.093, -7.699, 6.023], [-7.69, -4.622, 7.034], [-1.545, -1.496, 7.022], [-4.614, -1.559, 7.032], [-7.693, -7.717, 7.082], [-4.622, -4.649, 7.121], [-4.617, -7.685, 7.149], [-1.535, -3.039, 8.024], [-7.695, -6.166, 8.117], [-4.599, -0.041, 8.129], [-4.637, -3.109, 8.164], [-4.624, -9.221, 8.242], [-4.607, -6.155, 8.35], [-3.027, -2.906, 9.126], [-6.223, -2.774, 9.182], [-6.088, -0.317, 9.219], [-3.139, -0.313, 9.279], [-6.288, -6.114, 9.364], [-2.92, -6.052, 9.408], [-1.466, -4.284, 10.49], [-4.568, -7.886, 10.673], [-4.702, -4.288, 10.978], [-3.264, -1.777, 11.159], [-7.615, -7.834, 11.233], [-5.93, -1.439, 11.724], [-3.146, -5.888, 12.221], [-1.528, -3.742, 12.955], [-2.589, -0.515, 13.252], [-3.376, -8.399, 13.282], [-4.533, -3.417, 14.022], [-5.588, -6.483, 13.669], [-6.574, -1.689, 14.445], [-2.549, -6.134, 14.795], [-7.753, -9.14, 15.195], [-6.74, -4.329, 15.49], [-4.604, -8.601, 16.062], [-2.546, -2.465, 16.096], [-6.718, -6.927, 16.484], [-5.647, -2.233, 17.093], [-4.536, -5.208, 16.874], [-3.69, -0.368, 17.741], [-7.656, -4.747, 18.157], [-8.677, -7.845, 18.241], [-3.716, -2.989, 18.683]]}, "structure_relaxed_in_r2scan": {"lattice_angstrom": [[-6.157, 0.0, 0.0], [-3.079, -9.236, 0.0], [1.625, 0.047, 33.889]], "species": ["Zr", "Zr", "Rh", "Zr", "Zr", "Rh", "Zr", "Zr", "Si", "Rh", "Zr", "Si", "Si", "Si", "Si", "Si", "Si", "C", "C", "C", "C", "C", "C", "Si", "Si", "Si", "Si", "Si", "Si", "C", "C", "C", "C", "C", "C", "Si", "Si", "Si", "Si", "Si", "Si", "C", "C", "C", "C", "C", "C", "Si", "Si", "Si", "Si", "Si", "Si", "C", "C", "C", "C", "C", "C", "Si", "Si", "Si", "Si", "Si", "Si", "C", "C", "C", "C", "C", "C", "Si", "Si", "Si", "Si", "Si", "Si", "C", "C", "C", "C", "C", "C", "Si", "Si", "Si", "Si", "Si", "Si", "C", "C", "C", "C", "C", "C", "Si", "Si", "Si", "Si", "Si", "Si", "C", "C", "C", "C", "C", "C", "Si", "Si", "Si", "Si", "Si", "Si", "C", "C", "C", "C", "C", "C", "Si", "Si", "Si", "Si", "Si", "Si", "Rh", "Zr", "Zr", "Rh", "Zr", "Zr", "Rh", "Zr", "Zr", "Rh", "Zr", "Zr", "Rh", "Zr", "Zr", "Rh", "Zr", "Zr", "Rh", "Zr", "Zr", "Rh", "Zr", "Zr", "Rh"], "cartesian_positions_angstrom": [[-7.215, -7.431, -14.783], [-3.16, -1.3, -14.807], [-5.341, -5.675, -14.148], [-7.402, -3.915, -13.332], [-6.217, -0.917, -13.062], [-5.075, -8.303, -13.061], [-3.077, -6.702, -12.651], [-4.328, -3.595, -12.763], [-7.256, -8.623, -12.34], [-3.007, -1.481, -12.106], [-6.13, -6.161, -11.482], [-1.883, -4.499, -10.435], [-1.34, -1.559, -10.41], [-4.77, -1.528, -10.403], [-4.301, -7.782, -10.354], [-8.036, -7.743, -10.244], [-4.304, -4.57, -10.234], [-7.662, -6.122, -9.311], [-4.641, -6.177, -9.273], [-1.524, -3.052, -9.261], [-1.514, -0.032, -9.262], [-4.63, -3.029, -9.219], [-4.652, -0.03, -9.216], [-3.074, 0.001, -8.205], [-3.072, -6.145, -8.189], [-6.165, -3.096, -8.169], [-3.068, -3.023, -8.176], [-6.158, -6.154, -8.166], [-0.011, -0.03, -8.124], [-3.07, -4.602, -7.102], [-6.16, -7.697, -7.095], [-6.158, -4.628, -7.076], [-3.074, -7.684, -7.082], [-3.072, -1.512, -7.069], [-6.168, -1.56, -7.054], [-4.613, -4.615, -5.999], [-7.696, -4.617, -5.99], [-4.619, -7.685, -5.996], [-7.694, -7.698, -5.99], [-4.618, -1.542, -5.989], [-1.543, -1.535, -5.977], [-1.543, -3.078, -4.895], [-1.539, 0.012, -4.898], [-4.614, -3.08, -4.899], [-4.618, -0.002, -4.898], [-7.697, -6.157, -4.9], [-4.617, -6.15, -4.901], [-6.157, -6.157, -3.81], [-6.157, -3.079, -3.81], [-3.079, -6.157, -3.81], [-3.079, -3.079, -3.81], [-3.079, 0.0, -3.81], [0.0, 0.0, -3.81], [-6.157, -4.618, -2.721], [-6.157, -1.539, -2.721], [-3.079, -4.618, -2.721], [-3.079, -1.539, -2.721], [-6.157, -7.696, -2.721], [-3.079, -7.696, -2.721], [-4.618, -7.696, -1.633], [-4.618, -4.618, -1.633], [-7.696, -7.696, -1.633], [-1.539, -4.618, -1.633], [-1.539, -1.539, -1.633], [-4.618, -1.539, -1.633], [-4.618, -6.157, -0.544], [-4.618, -3.079, -0.544], [-7.696, -6.157, -0.544], [-1.539, -3.079, -0.544], [-1.539, 0.0, -0.544], [-4.618, 0.0, -0.544], [-3.079, -9.236, 0.544], [-3.079, -6.157, 0.544], [-6.157, -9.236, 0.544], [-6.157, -6.157, 0.544], [-6.157, -3.079, 0.544], [-3.079, -3.079, 0.544], [-3.079, -7.696, 1.633], [-3.079, -4.618, 1.633], [-6.157, -7.696, 1.633], [-6.157, -4.618, 1.633], [-6.157, -1.539, 1.633], [-3.079, -1.539, 1.633], [-4.618, -1.539, 2.721], [-7.696, -7.696, 2.721], [-1.539, -1.539, 2.721], [-4.618, -7.696, 2.721], [-4.618, -4.618, 2.721], [-1.539, -4.618, 2.721], [-7.696, -9.236, 3.81], [-7.696, -6.157, 3.81], [-4.618, -9.236, 3.81], [-4.618, -6.157, 3.81], [-4.618, -3.079, 3.81], [-1.539, -3.079, 3.81], [-3.08, -3.083, 4.898], [-6.153, -9.223, 4.895], [-6.155, -3.084, 4.898], [-3.083, -9.227, 4.898], [-3.085, -6.164, 4.905], [-6.151, -6.166, 4.9], [-3.08, -1.528, 5.964], [-6.161, -1.529, 5.972], [-6.144, -4.632, 5.978], [-3.093, -4.628, 5.986], [-6.141, -7.696, 6.01], [-3.102, -7.698, 6.012], [-7.689, -4.618, 7.037], [-1.548, -1.503, 7.044], [-4.615, -1.562, 7.038], [-7.7, -7.718, 7.066], [-4.624, -4.635, 7.108], [-4.623, -7.678, 7.156], [-1.542, -3.045, 8.044], [-7.694, -6.169, 8.084], [-4.614, -0.037, 8.109], [-4.632, -3.109, 8.154], [-4.637, -9.218, 8.247], [-4.622, -6.125, 8.336], [-3.036, -2.96, 9.181], [-6.211, -2.811, 9.222], [-6.089, -0.297, 9.232], [-3.182, -0.23, 9.309], [-6.301, -6.155, 9.36], [-2.913, -6.129, 9.38], [-1.512, -4.378, 10.49], [-4.524, -7.928, 10.742], [-4.685, -4.391, 11.011], [-3.27, -1.714, 11.127], [-7.573, -7.576, 11.458], [-5.788, -1.382, 11.722], [-3.194, -5.786, 12.528], [-1.404, -3.817, 12.97], [-2.431, -0.532, 13.288], [-3.269, -8.37, 13.352], [-4.457, -3.381, 13.98], [-5.554, -6.524, 13.818], [-6.484, -1.69, 14.498], [-2.508, -6.083, 15.042], [-7.658, -9.084, 15.269], [-6.559, -4.338, 15.512], [-4.546, -8.678, 16.157], [-2.486, -2.562, 16.129], [-6.588, -6.923, 16.611], [-5.609, -2.197, 17.063], [-4.49, -5.153, 17.075], [-3.649, -0.356, 17.824], [-7.604, -4.716, 18.257], [-8.668, -7.795, 18.309], [-3.816, -3.005, 18.808]]}}, {"contact_face": "(110)", "contact_strains_percent": [2.6, -5.1], "area_angstrom2": 75.8, "formula": "C72Rh17Si80Zr29", "electron_barrier_eV": 0.32, "hole_barrier_eV": 1.9, "interface_energy_J_per_m2": 1.38, "rough_electron_barriers_at_the_semiconductors_upper_and_lower_faces_from_the_field_in_its_middle_eV": [0.18, 0.47], "k_mesh": [4, 4, 1], "largest_force_eV_per_angstrom": 0.118, "relaxation_settled": true, "thickest_mixed_layer_angstrom": 0.7, "contact_atoms": 46, "contact_atoms_over_3.6_angstrom_from_the_semiconductors": 22, "structure_from_the_learned_potential": {"lattice_angstrom": [[-6.157, 6.157, 0.0], [-3.079, -9.236, 0.0], [0.235, -1.589, 33.169]], "species": ["Zr", "Zr", "Zr", "Zr", "Zr", "Zr", "Zr", "Zr", "Zr", "Rh", "Rh", "Rh", "Rh", "Rh", "Rh", "Zr", "Zr", "Zr", "Si", "Si", "Si", "Si", "Si", "Si", "Si", "C", "C", "C", "C", "C", "C", "C", "C", "Si", "Si", "Si", "Si", "Si", "Si", "Si", "Si", "C", "C", "C", "C", "C", "C", "C", "C", "Si", "Si", "Si", "Si", "Si", "Si", "Si", "Si", "C", "C", "C", "C", "C", "C", "C", "C", "Si", "Si", "Si", "Si", "Si", "Si", "Si", "Si", "C", "C", "C", "C", "C", "C", "C", "C", "Si", "Si", "Si", "Si", "Si", "Si", "Si", "Si", "C", "C", "C", "C", "C", "C", "C", "C", "Si", "Si", "Si", "Si", "Si", "Si", "Si", "Si", "C", "C", "C", "C", "C", "C", "C", "C", "Si", "Si", "Si", "Si", "Si", "Si", "Si", "Si", "C", "C", "C", "C", "C", "C", "C", "C", "Si", "Si", "Si", "Si", "Si", "Si", "Si", "Si", "C", "C", "C", "C", "C", "C", "C", "C", "Si", "Si", "Si", "Si", "Si", "Si", "Si", "Si", "C", "C", "C", "C", "C", "C", "C", "C", "Si", "Si", "Si", "Si", "Si", "Si", "Si", "Si", "Zr", "Zr", "Rh", "Rh", "Rh", "Rh", "Si", "Rh", "Zr", "Zr", "Zr", "Zr", "Zr", "Zr", "Zr", "Zr", "Zr", "Zr", "Zr", "Zr", "Rh", "Rh", "Rh", "Rh", "Rh", "Rh", "Zr", "Zr", "Zr"], "cartesian_positions_angstrom": [[-3.51, -8.75, -14.851], [-2.608, 2.547, -14.848], [-4.571, -3.646, -14.75], [-1.574, -2.519, -14.748], [-5.643, 1.52, -14.702], [-6.635, -1.471, -14.68], [-7.687, -4.626, -13.405], [-2.436, -5.514, -13.03], [-3.7, -0.618, -13.041], [-3.907, 1.925, -12.519], [-8.392, -1.911, -12.534], [-1.073, -0.876, -12.515], [-5.067, -5.269, -12.525], [-3.081, -3.065, -12.447], [-6.152, -0.003, -12.012], [-6.398, 2.896, -11.664], [-5.916, -2.895, -11.661], [-1.536, 1.543, -10.932], [-4.624, 4.624, -10.512], [-4.496, 1.424, -10.322], [-7.824, -1.414, -10.328], [-1.911, -1.42, -10.327], [-4.248, -4.73, -10.325], [-1.862, -4.741, -10.258], [-4.295, -1.406, -10.26], [-1.525, -3.07, -9.344], [-7.658, -3.062, -9.349], [-4.633, -3.077, -9.344], [-4.659, 3.077, -9.347], [-4.594, -6.178, -9.225], [-1.564, 0.03, -9.226], [-4.592, 0.028, -9.115], [-7.722, -0.021, -9.115], [-6.143, -6.159, -8.225], [-0.015, 0.011, -8.225], [-3.078, -3.074, -8.208], [-6.151, -3.081, -8.205], [-6.165, 3.09, -8.203], [-6.158, 0.004, -8.115], [-3.033, 0.04, -8.102], [-3.124, -6.19, -8.103], [-6.147, 4.625, -7.116], [-6.168, -4.618, -7.117], [-3.069, -1.551, -7.08], [-3.089, -4.598, -7.081], [-6.152, -1.561, -7.08], [-6.164, 1.568, -7.08], [-3.08, 1.582, -7.059], [-3.079, -7.732, -7.058], [-7.696, -4.616, -6.006], [-1.53, -1.544, -5.997], [-4.628, -4.609, -5.997], [-4.611, -1.549, -5.988], [-1.547, -4.604, -5.988], [-4.622, 1.559, -5.984], [-7.693, -1.555, -5.983], [-4.618, -7.695, -5.974], [-4.622, -3.08, -4.897], [-4.619, 0.004, -4.908], [-4.619, 3.091, -4.899], [-7.696, 0.0, -4.908], [-1.536, -3.074, -4.897], [-1.542, -0.005, -4.9], [-4.616, -6.149, -4.9], [-7.696, -3.087, -4.899], [-3.079, -6.157, -3.81], [-3.079, -3.079, -3.81], [-3.079, 0.0, -3.81], [-6.157, -3.079, -3.81], [-6.157, 0.0, -3.81], [-6.157, 3.079, -3.81], [0.0, 0.0, -3.81], [-6.157, -6.157, -3.81], [-3.079, -4.618, -2.721], [-3.079, -1.539, -2.721], [-3.079, 1.539, -2.721], [-6.157, -1.539, -2.721], [-6.157, 1.539, -2.721], [-6.157, 4.618, -2.721], [-3.079, -7.696, -2.721], [-6.157, -4.618, -2.721], [-7.696, -1.539, -1.633], [-1.539, -4.618, -1.633], [-1.539, -1.539, -1.633], [-4.618, -4.618, -1.633], [-4.618, -1.539, -1.633], [-4.618, 1.539, -1.633], [-7.696, -4.618, -1.633], [-1.539, 1.539, -1.633], [-7.696, 0.0, -0.544], [-1.539, -3.079, -0.544], [-1.539, 0.0, -0.544], [-4.618, -3.079, -0.544], [-4.618, 0.0, -0.544], [-4.618, 3.079, -0.544], [-7.696, -3.079, -0.544], [-4.618, -6.157, -0.544], [-6.157, -3.079, 0.544], [-6.157, 0.0, 0.544], [-6.157, 3.079, 0.544], [-3.079, -6.157, 0.544], [-3.079, -3.079, 0.544], [-3.079, 0.0, 0.544], [-6.157, -6.157, 0.544], [0.0, 0.0, 0.544], [-6.157, -1.539, 1.633], [-6.157, 1.539, 1.633], [-6.157, 4.618, 1.633], [-3.079, -4.618, 1.633], [-3.079, -1.539, 1.633], [-3.079, 1.539, 1.633], [-6.157, -4.618, 1.633], [-3.079, -7.696, 1.633], [-4.618, -4.618, 2.721], [-4.618, -1.539, 2.721], [-4.618, 1.539, 2.721], [-7.696, -1.539, 2.721], [-1.539, -4.618, 2.721], [-1.539, -1.539, 2.721], [-1.539, 1.539, 2.721], [-7.696, -4.618, 2.721], [-4.618, -3.079, 3.81], [-4.618, 0.0, 3.81], [-4.618, 3.079, 3.81], [-7.696, 0.0, 3.81], [-1.539, -3.079, 3.81], [-1.539, 0.0, 3.81], [-4.618, -6.157, 3.81], [-7.696, -3.079, 3.81], [-3.078, -6.16, 4.893], [-3.079, -3.076, 4.893], [-3.08, -0.006, 4.894], [-6.16, -3.07, 4.897], [-6.151, -0.009, 4.897], [-6.154, 3.067, 4.9], [0.002, -0.002, 4.893], [-3.082, 3.082, 4.9], [-3.074, -4.616, 5.979], [-6.171, 4.616, 5.981], [-3.07, 1.527, 5.986], [-6.18, -4.596, 5.988], [-3.066, -7.699, 5.994], [-3.093, -1.541, 6.001], [-6.135, 1.51, 6.0], [-6.15, -1.535, 6.018], [-4.626, -4.585, 7.042], [-4.611, -7.696, 7.061], [-7.687, 1.51, 7.059], [-1.548, -1.561, 7.065], [-4.651, 4.611, 7.076], [-4.586, 1.528, 7.093], [-7.692, -1.545, 7.093], [-4.614, -1.532, 7.116], [-4.653, -6.131, 8.074], [-1.499, -3.112, 8.112], [-1.544, -0.016, 8.146], [-4.627, 3.064, 8.153], [-7.746, -3.061, 8.2], [-7.712, -0.037, 8.218], [-4.61, -3.053, 8.213], [-4.563, -0.011, 8.262], [-6.162, -5.86, 9.208], [-3.19, -5.909, 9.198], [-6.211, -3.468, 9.247], [-2.989, -3.374, 9.195], [-6.155, 0.332, 9.271], [-0.072, -0.115, 9.287], [-6.158, 2.913, 9.296], [-2.955, 0.051, 9.354], [-4.684, -1.729, 10.562], [-7.752, -1.464, 10.596], [-4.688, -6.913, 10.955], [-5.355, 4.519, 10.94], [-3.038, -4.691, 11.193], [-1.909, -2.212, 11.016], [-4.0, 2.544, 11.412], [-3.43, 0.256, 11.67], [-6.451, 1.374, 11.793], [-5.677, -4.42, 11.888], [-0.832, 0.084, 12.136], [-3.148, -6.223, 13.449], [-2.472, -3.002, 13.421], [-4.661, -0.923, 13.712], [-7.423, -2.35, 13.661], [-5.38, 3.928, 13.665], [-3.099, 2.007, 13.857], [-5.352, -4.215, 15.093], [-1.192, -0.072, 15.216], [-6.521, 1.074, 15.104], [-7.914, -3.646, 16.128], [-3.859, 0.41, 16.035], [-2.845, -4.64, 15.931], [-5.916, -1.601, 16.04], [-4.798, -6.728, 16.104], [-6.985, 3.564, 16.034], [-8.377, -1.02, 16.836], [-4.377, 2.988, 16.723], [-3.421, -2.133, 16.828]]}, "structure_relaxed_in_r2scan": {"lattice_angstrom": [[-6.157, 6.157, 0.0], [-3.079, -9.236, 0.0], [0.227, -1.577, 33.201]], "species": ["Zr", "Zr", "Zr", "Zr", "Zr", "Zr", "Zr", "Zr", "Zr", "Rh", "Rh", "Rh", "Rh", "Rh", "Rh", "Zr", "Zr", "Zr", "Si", "Si", "Si", "Si", "Si", "Si", "Si", "C", "C", "C", "C", "C", "C", "C", "C", "Si", "Si", "Si", "Si", "Si", "Si", "Si", "Si", "C", "C", "C", "C", "C", "C", "C", "C", "Si", "Si", "Si", "Si", "Si", "Si", "Si", "Si", "C", "C", "C", "C", "C", "C", "C", "C", "Si", "Si", "Si", "Si", "Si", "Si", "Si", "Si", "C", "C", "C", "C", "C", "C", "C", "C", "Si", "Si", "Si", "Si", "Si", "Si", "Si", "Si", "C", "C", "C", "C", "C", "C", "C", "C", "Si", "Si", "Si", "Si", "Si", "Si", "Si", "Si", "C", "C", "C", "C", "C", "C", "C", "C", "Si", "Si", "Si", "Si", "Si", "Si", "Si", "Si", "C", "C", "C", "C", "C", "C", "C", "C", "Si", "Si", "Si", "Si", "Si", "Si", "Si", "Si", "C", "C", "C", "C", "C", "C", "C", "C", "Si", "Si", "Si", "Si", "Si", "Si", "Si", "Si", "C", "C", "C", "C", "C", "C", "C", "C", "Si", "Si", "Si", "Si", "Si", "Si", "Si", "Si", "Zr", "Zr", "Rh", "Rh", "Rh", "Rh", "Si", "Rh", "Zr", "Zr", "Zr", "Zr", "Zr", "Zr", "Zr", "Zr", "Zr", "Zr", "Zr", "Zr", "Rh", "Rh", "Rh", "Rh", "Rh", "Rh", "Zr", "Zr", "Zr"], "cartesian_positions_angstrom": [[-3.534, -8.759, -14.884], [-2.626, 2.59, -14.864], [-4.589, -3.622, -14.731], [-1.566, -2.539, -14.733], [-5.667, 1.541, -14.761], [-6.646, -1.53, -14.75], [-7.7, -4.633, -13.407], [-2.35, -5.439, -13.124], [-3.783, -0.696, -13.155], [-3.855, 1.875, -12.479], [-8.433, -1.881, -12.498], [-1.124, -0.852, -12.491], [-4.998, -5.294, -12.51], [-3.076, -3.058, -12.159], [-6.134, -0.008, -11.86], [-6.362, 2.882, -11.72], [-5.95, -2.895, -11.716], [-1.531, 1.538, -10.987], [-4.623, 4.618, -10.475], [-4.497, 1.416, -10.308], [-7.818, -1.413, -10.315], [-1.885, -1.464, -10.328], [-4.264, -4.701, -10.328], [-1.819, -4.728, -10.264], [-4.338, -1.429, -10.272], [-1.512, -3.078, -9.314], [-7.655, -3.067, -9.339], [-4.645, -3.08, -9.32], [-4.662, 3.069, -9.336], [-4.579, -6.176, -9.239], [-1.581, 0.014, -9.239], [-4.594, 0.014, -9.11], [-7.717, -0.016, -9.11], [-6.131, -6.163, -8.231], [-0.027, 0.005, -8.232], [-3.08, -3.08, -8.195], [-6.156, -3.088, -8.183], [-6.159, 3.086, -8.18], [-6.157, -0.001, -8.108], [-3.035, 0.032, -8.101], [-3.121, -6.192, -8.103], [-6.147, 4.625, -7.107], [-6.166, -4.626, -7.108], [-3.07, -1.552, -7.073], [-3.088, -4.607, -7.074], [-6.154, -1.562, -7.068], [-6.16, 1.559, -7.068], [-3.076, 1.577, -7.059], [-3.082, -7.736, -7.06], [-7.696, -4.618, -6.004], [-1.53, -1.543, -5.994], [-4.628, -4.615, -5.994], [-4.613, -1.55, -5.984], [-1.545, -4.608, -5.985], [-4.617, 1.557, -5.983], [-7.697, -1.558, -5.983], [-4.618, -7.697, -5.977], [-4.622, -3.082, -4.895], [-4.617, 0.003, -4.905], [-4.619, 3.088, -4.896], [-7.698, -0.003, -4.906], [-1.535, -3.076, -4.895], [-1.543, -0.005, -4.898], [-4.615, -6.154, -4.898], [-7.695, -3.089, -4.896], [-3.079, -6.157, -3.81], [-3.079, -3.079, -3.81], [-3.079, 0.0, -3.81], [-6.157, -3.079, -3.81], [-6.157, 0.0, -3.81], [-6.157, 3.079, -3.81], [0.0, 0.0, -3.81], [-6.157, -6.157, -3.81], [-3.079, -4.618, -2.721], [-3.079, -1.539, -2.721], [-3.079, 1.539, -2.721], [-6.157, -1.539, -2.721], [-6.157, 1.539, -2.721], [-6.157, 4.618, -2.721], [-3.079, -7.696, -2.721], [-6.157, -4.618, -2.721], [-7.696, -1.539, -1.633], [-1.539, -4.618, -1.633], [-1.539, -1.539, -1.633], [-4.618, -4.618, -1.633], [-4.618, -1.539, -1.633], [-4.618, 1.539, -1.633], [-7.696, -4.618, -1.633], [-1.539, 1.539, -1.633], [-7.696, 0.0, -0.544], [-1.539, -3.079, -0.544], [-1.539, 0.0, -0.544], [-4.618, -3.079, -0.544], [-4.618, 0.0, -0.544], [-4.618, 3.079, -0.544], [-7.696, -3.079, -0.544], [-4.618, -6.157, -0.544], [-6.157, -3.079, 0.544], [-6.157, 0.0, 0.544], [-6.157, 3.079, 0.544], [-3.079, -6.157, 0.544], [-3.079, -3.079, 0.544], [-3.079, 0.0, 0.544], [-6.157, -6.157, 0.544], [0.0, 0.0, 0.544], [-6.157, -1.539, 1.633], [-6.157, 1.539, 1.633], [-6.157, 4.618, 1.633], [-3.079, -4.618, 1.633], [-3.079, -1.539, 1.633], [-3.079, 1.539, 1.633], [-6.157, -4.618, 1.633], [-3.079, -7.696, 1.633], [-4.618, -4.618, 2.721], [-4.618, -1.539, 2.721], [-4.618, 1.539, 2.721], [-7.696, -1.539, 2.721], [-1.539, -4.618, 2.721], [-1.539, -1.539, 2.721], [-1.539, 1.539, 2.721], [-7.696, -4.618, 2.721], [-4.618, -3.079, 3.81], [-4.618, 0.0, 3.81], [-4.618, 3.079, 3.81], [-7.696, 0.0, 3.81], [-1.539, -3.079, 3.81], [-1.539, 0.0, 3.81], [-4.618, -6.157, 3.81], [-7.696, -3.079, 3.81], [-3.08, -6.162, 4.896], [-3.079, -3.072, 4.896], [-3.081, -0.003, 4.895], [-6.161, -3.066, 4.901], [-6.15, -0.006, 4.898], [-6.156, 3.07, 4.899], [0.001, -0.001, 4.894], [-3.08, 3.084, 4.903], [-3.078, -4.615, 5.979], [-6.172, 4.617, 5.976], [-3.072, 1.531, 5.981], [-6.18, -4.594, 5.995], [-3.072, -7.7, 5.991], [-3.092, -1.537, 5.997], [-6.134, 1.516, 5.995], [-6.149, -1.532, 6.011], [-4.627, -4.585, 7.051], [-4.618, -7.701, 7.063], [-7.683, 1.515, 7.05], [-1.548, -1.559, 7.064], [-4.66, 4.613, 7.082], [-4.586, 1.544, 7.091], [-7.693, -1.541, 7.089], [-4.615, -1.519, 7.116], [-4.638, -6.138, 8.07], [-1.494, -3.113, 8.095], [-1.547, -0.017, 8.161], [-4.634, 3.076, 8.164], [-7.747, -3.064, 8.183], [-7.702, -0.03, 8.206], [-4.6, -3.045, 8.217], [-4.575, 0.019, 8.243], [-6.151, -5.841, 9.211], [-3.181, -5.96, 9.202], [-6.212, -3.442, 9.248], [-2.966, -3.351, 9.201], [-6.151, 0.298, 9.304], [-0.067, -0.053, 9.304], [-6.182, 2.919, 9.318], [-2.995, 0.012, 9.348], [-4.627, -1.841, 10.702], [-7.734, -1.455, 10.724], [-4.643, -6.964, 10.934], [-5.379, 4.538, 10.908], [-3.089, -4.694, 11.139], [-1.88, -2.272, 11.083], [-4.008, 2.513, 11.369], [-3.394, 0.232, 11.647], [-6.498, 1.422, 11.818], [-5.677, -4.488, 11.914], [-0.827, 0.068, 12.162], [-3.185, -6.222, 13.492], [-2.51, -3.045, 13.488], [-4.662, -0.85, 13.727], [-7.398, -2.323, 13.71], [-5.425, 3.952, 13.68], [-3.161, 2.045, 13.863], [-5.371, -4.24, 15.099], [-1.262, -0.086, 15.22], [-6.537, 1.112, 15.117], [-7.97, -3.618, 16.067], [-3.854, 0.389, 16.037], [-2.853, -4.642, 15.962], [-5.934, -1.608, 16.001], [-4.788, -6.757, 16.091], [-7.011, 3.583, 16.035], [-8.386, -1.008, 16.938], [-4.374, 3.025, 16.79], [-3.448, -2.151, 16.916]]}}, {"contact_face": "(101)", "contact_strains_percent": [-4.7, -5.1], "area_angstrom2": 75.8, "formula": "C72Rh18Si80Zr36", "electron_barrier_eV": 0.43, "hole_barrier_eV": 1.79, "interface_energy_J_per_m2": 1.28, "k_mesh": [4, 2, 1], "largest_force_eV_per_angstrom": 0.084, "relaxation_settled": true, "thickest_mixed_layer_angstrom": 0.0, "contact_atoms": 54, "contact_atoms_over_3.6_angstrom_from_the_semiconductors": 35, "structure_from_the_learned_potential": {"lattice_angstrom": [[-6.157, 0.0, 0.0], [-3.079, -12.314, 0.0], [-1.445, -4.016, 35.495]], "species": ["Zr", "Zr", "Zr", "Rh", "Rh", "Rh", "Zr", "Zr", "Zr", "Zr", "Zr", "Zr", "Zr", "Rh", "Zr", "Rh", "Rh", "Zr", "Si", "Si", "Si", "Si", "Si", "Si", "Si", "Si", "Si", "C", "C", "C", "C", "C", "C", "C", "C", "Si", "Si", "Si", "Si", "Si", "Si", "Si", "Si", "C", "C", "C", "C", "C", "C", "C", "C", "Si", "Si", "Si", "Si", "Si", "Si", "Si", "Si", "C", "C", "C", "C", "C", "C", "C", "C", "Si", "Si", "Si", "Si", "Si", "Si", "Si", "Si", "C", "C", "C", "C", "C", "C", "C", "C", "Si", "Si", "Si", "Si", "Si", "Si", "Si", "Si", "C", "C", "C", "C", "C", "C", "C", "C", "Si", "Si", "Si", "Si", "Si", "Si", "Si", "Si", "C", "C", "C", "C", "C", "C", "C", "C", "Si", "Si", "Si", "Si", "Si", "Si", "Si", "Si", "C", "C", "C", "C", "C", "C", "C", "C", "Si", "Si", "Si", "Si", "Si", "Si", "Si", "Si", "C", "C", "C", "C", "C", "C", "C", "C", "Si", "Si", "Si", "Si", "Si", "Si", "Si", "Si", "C", "C", "C", "C", "C", "C", "C", "C", "Si", "Si", "Si", "Si", "Si", "Si", "Si", "Zr", "Zr", "Zr", "Rh", "Rh", "Rh", "Zr", "Zr", "Zr", "Rh", "Zr", "Zr", "Zr", "Rh", "Zr", "Rh", "Zr", "Zr", "Zr", "Zr", "Zr", "Rh", "Rh", "Rh", "Zr", "Zr", "Zr", "Zr", "Zr", "Zr", "Rh", "Rh", "Rh", "Zr", "Zr", "Zr"], "cartesian_positions_angstrom": [[-7.29, -11.322, -15.23], [-4.456, -7.202, -15.361], [-1.191, -3.156, -15.082], [-2.183, -5.665, -14.962], [-4.732, -9.683, -14.871], [-5.038, -1.54, -14.872], [-7.504, -8.208, -14.756], [-4.338, -4.062, -14.716], [-4.13, -12.278, -14.682], [-6.366, -5.496, -12.92], [-3.03, -1.591, -12.886], [-3.022, -9.705, -12.548], [-6.024, -10.474, -12.646], [-8.092, -12.218, -12.454], [-3.253, -6.721, -12.532], [-2.975, -4.246, -12.267], [-6.126, -7.884, -12.228], [-6.154, -2.571, -12.163], [-4.175, -12.291, -12.027], [-4.596, -4.588, -10.492], [-1.517, -4.594, -10.419], [-7.692, -7.748, -10.427], [-4.628, -7.771, -10.371], [-4.324, -1.428, -10.349], [-7.439, -10.838, -10.318], [-1.883, -1.504, -10.26], [-4.91, -10.776, -10.213], [-4.596, -6.148, -9.352], [-7.681, -6.165, -9.339], [-4.64, -3.062, -9.336], [-1.528, -3.083, -9.27], [-7.71, -9.247, -9.266], [-4.616, -9.231, -9.201], [-7.674, -12.302, -9.178], [-1.571, 0.005, -9.159], [-6.142, -6.147, -8.232], [-3.067, -6.155, -8.227], [-6.147, -3.062, -8.196], [-3.096, -3.088, -8.193], [0.001, 0.002, -8.147], [-3.069, -9.243, -8.155], [-6.177, -9.222, -8.138], [-6.172, -12.307, -8.065], [-6.15, -4.614, -7.122], [-3.079, -4.628, -7.117], [-3.073, -7.682, -7.106], [-6.157, -7.666, -7.101], [-6.156, -1.546, -7.081], [-3.079, -10.773, -7.063], [-3.086, -1.569, -7.063], [-6.166, -10.75, -7.036], [-1.535, -4.618, -6.012], [-4.617, -4.623, -6.008], [-4.614, -7.683, -6.002], [-7.696, -7.678, -5.998], [-1.538, -1.553, -5.985], [-4.624, -1.553, -5.978], [-4.616, -10.766, -5.971], [-7.706, -10.766, -5.965], [-7.699, -9.22, -4.899], [-1.539, -6.148, -4.908], [-1.538, -3.087, -4.904], [-4.616, -9.222, -4.901], [-4.617, -6.153, -4.907], [-4.62, -3.09, -4.901], [-4.62, -0.004, -4.896], [-1.54, -0.004, -4.901], [-6.157, -12.314, -3.81], [-6.157, -9.236, -3.81], [-6.157, -6.157, -3.81], [-3.079, -12.314, -3.81], [-3.079, -9.236, -3.81], [-3.079, -6.157, -3.81], [-3.079, -3.079, -3.81], [-6.157, -3.079, -3.81], [-6.157, -10.775, -2.721], [-6.157, -7.696, -2.721], [-6.157, -4.618, -2.721], [-3.079, -10.775, -2.721], [-3.079, -7.696, -2.721], [-3.079, -4.618, -2.721], [-3.079, -1.539, -2.721], [-6.157, -1.539, -2.721], [-1.539, -1.539, -1.633], [-4.618, -10.775, -1.633], [-4.618, -7.696, -1.633], [-4.618, -1.539, -1.633], [-7.696, -10.775, -1.633], [-7.696, -7.696, -1.633], [-1.539, -4.618, -1.633], [-4.618, -4.618, -1.633], [-1.539, 0.0, -0.544], [-4.618, -9.236, -0.544], [-4.618, -6.157, -0.544], [-4.618, 0.0, -0.544], [-7.696, -9.236, -0.544], [-1.539, -6.157, -0.544], [-1.539, -3.079, -0.544], [-4.618, -3.079, -0.544], [-6.157, -3.079, 0.544], [-3.079, -12.314, 0.544], [-3.079, -9.236, 0.544], [-3.079, -3.079, 0.544], [-6.157, -12.314, 0.544], [-6.157, -9.236, 0.544], [-6.157, -6.157, 0.544], [-3.079, -6.157, 0.544], [-6.157, -1.539, 1.633], [-3.079, -10.775, 1.633], [-3.079, -7.696, 1.633], [-3.079, -1.539, 1.633], [-6.157, -10.775, 1.633], [-6.157, -7.696, 1.633], [-6.157, -4.618, 1.633], [-3.079, -4.618, 1.633], [-4.618, -4.618, 2.721], [-4.618, -1.539, 2.721], [-7.696, -10.775, 2.721], [-1.539, -4.618, 2.721], [-1.539, -1.539, 2.721], [-4.618, -10.775, 2.721], [-4.618, -7.696, 2.721], [-7.696, -7.696, 2.721], [-4.618, -3.079, 3.81], [-7.696, -12.314, 3.81], [-7.696, -9.236, 3.81], [-1.539, -3.079, 3.81], [-4.618, -12.314, 3.81], [-4.618, -9.236, 3.81], [-4.618, -6.157, 3.81], [-1.539, -6.157, 3.81], [-3.079, -6.175, 4.897], [-3.078, -3.077, 4.891], [-6.157, -12.307, 4.9], [-6.158, -6.173, 4.894], [-6.158, -3.078, 4.89], [-3.076, -12.306, 4.904], [-3.078, -9.234, 4.909], [-6.157, -9.237, 4.899], [-3.083, -4.618, 5.969], [-6.163, -4.617, 5.971], [-6.159, -7.709, 5.992], [-6.153, -1.542, 5.999], [-3.075, -1.536, 5.997], [-6.153, -10.776, 6.004], [-3.081, -7.7, 6.007], [-3.072, -10.778, 6.008], [-4.624, -4.642, 7.036], [-1.547, -4.646, 7.04], [-1.536, -1.534, 7.072], [-4.612, -1.538, 7.074], [-4.62, -10.738, 7.098], [-4.635, -7.723, 7.103], [-7.68, -10.732, 7.106], [-7.684, -7.726, 7.106], [-4.657, -6.142, 8.135], [-1.553, -3.074, 8.142], [-1.55, -6.158, 8.144], [-4.603, -3.082, 8.156], [-4.613, -9.243, 8.195], [-4.617, -0.023, 8.183], [-1.525, -0.016, 8.189], [-7.67, -9.232, 8.21], [-6.157, -3.345, 9.132], [-3.074, -3.447, 9.205], [-6.149, -12.093, 9.216], [-3.118, -6.146, 9.209], [-3.068, -11.992, 9.246], [-3.066, -9.315, 9.266], [-6.189, -6.059, 9.3], [-6.112, -9.129, 9.874], [-1.526, -1.609, 10.594], [-4.608, -1.606, 10.599], [-3.218, -7.755, 11.1], [-6.179, -4.199, 11.246], [-6.28, -11.405, 11.389], [-2.551, -4.814, 11.449], [-8.921, -10.797, 11.659], [-5.458, -6.59, 11.907], [-6.778, -2.338, 13.337], [-7.827, -8.085, 13.225], [-4.793, -12.238, 13.416], [-4.516, -3.76, 13.437], [-3.51, -6.314, 13.706], [-4.758, -9.059, 13.584], [-7.025, -10.5, 13.774], [-4.729, -0.687, 13.892], [-1.326, -4.794, 14.202], [-5.559, -6.465, 15.6], [-8.999, -10.4, 15.579], [-2.591, -2.222, 15.596], [-3.482, -4.752, 16.042], [-6.646, -8.86, 15.93], [-0.44, -0.654, 15.884], [-2.572, -7.269, 16.252], [-5.863, -11.362, 16.25], [-5.621, -3.141, 16.248], [-1.44, -4.708, 17.902], [-4.698, -8.791, 17.901], [-4.658, -0.606, 17.986], [-3.664, -3.1, 18.293], [-6.819, -7.194, 18.29], [-3.835, -11.301, 18.166], [-4.55, -5.618, 18.606], [-7.84, -9.679, 18.511], [-1.519, -1.532, 18.475]]}, "structure_relaxed_in_r2scan": {"lattice_angstrom": [[-6.157, 0.0, 0.0], [-3.079, -12.314, 0.0], [-1.453, -4.282, 35.486]], "species": ["Zr", "Zr", "Zr", "Rh", "Rh", "Rh", "Zr", "Zr", "Zr", "Zr", "Zr", "Zr", "Zr", "Rh", "Zr", "Rh", "Rh", "Zr", "Si", "Si", "Si", "Si", "Si", "Si", "Si", "Si", "Si", "C", "C", "C", "C", "C", "C", "C", "C", "Si", "Si", "Si", "Si", "Si", "Si", "Si", "Si", "C", "C", "C", "C", "C", "C", "C", "C", "Si", "Si", "Si", "Si", "Si", "Si", "Si", "Si", "C", "C", "C", "C", "C", "C", "C", "C", "Si", "Si", "Si", "Si", "Si", "Si", "Si", "Si", "C", "C", "C", "C", "C", "C", "C", "C", "Si", "Si", "Si", "Si", "Si", "Si", "Si", "Si", "C", "C", "C", "C", "C", "C", "C", "C", "Si", "Si", "Si", "Si", "Si", "Si", "Si", "Si", "C", "C", "C", "C", "C", "C", "C", "C", "Si", "Si", "Si", "Si", "Si", "Si", "Si", "Si", "C", "C", "C", "C", "C", "C", "C", "C", "Si", "Si", "Si", "Si", "Si", "Si", "Si", "Si", "C", "C", "C", "C", "C", "C", "C", "C", "Si", "Si", "Si", "Si", "Si", "Si", "Si", "Si", "C", "C", "C", "C", "C", "C", "C", "C", "Si", "Si", "Si", "Si", "Si", "Si", "Si", "Zr", "Zr", "Zr", "Rh", "Rh", "Rh", "Zr", "Zr", "Zr", "Rh", "Zr", "Zr", "Zr", "Rh", "Zr", "Rh", "Zr", "Zr", "Zr", "Zr", "Zr", "Rh", "Rh", "Rh", "Zr", "Zr", "Zr", "Zr", "Zr", "Zr", "Rh", "Rh", "Rh", "Zr", "Zr", "Zr"], "cartesian_positions_angstrom": [[-7.224, -11.065, -15.327], [-4.446, -6.98, -15.44], [-1.147, -2.941, -15.218], [-2.187, -5.399, -14.936], [-4.973, -9.447, -14.941], [-4.966, -1.32, -14.902], [-7.422, -7.934, -14.772], [-4.351, -3.922, -14.643], [-4.126, -12.137, -14.703], [-6.417, -5.309, -12.895], [-3.06, -1.372, -12.917], [-2.981, -9.593, -12.96], [-5.954, -10.308, -12.603], [-8.059, -11.917, -12.537], [-3.273, -6.576, -12.556], [-2.988, -4.11, -12.234], [-6.125, -7.732, -12.283], [-6.129, -2.289, -12.405], [-4.156, -12.111, -12.058], [-4.644, -4.564, -10.472], [-1.473, -4.576, -10.417], [-7.71, -7.736, -10.468], [-4.586, -7.764, -10.419], [-4.368, -1.511, -10.338], [-7.458, -10.854, -10.316], [-1.85, -1.539, -10.304], [-4.957, -10.824, -10.176], [-4.597, -6.154, -9.352], [-7.686, -6.164, -9.34], [-4.612, -3.09, -9.268], [-1.537, -3.093, -9.248], [-7.716, -9.247, -9.302], [-4.615, -9.24, -9.241], [-7.687, -12.336, -9.192], [-1.583, -0.039, -9.153], [-6.146, -6.159, -8.234], [-3.068, -6.159, -8.227], [-6.148, -3.068, -8.181], [-3.082, -3.111, -8.16], [-0.006, -0.018, -8.154], [-3.073, -9.253, -8.181], [-6.178, -9.224, -8.168], [-6.184, -12.334, -8.073], [-6.15, -4.628, -7.111], [-3.074, -4.646, -7.088], [-3.073, -7.696, -7.111], [-6.157, -7.682, -7.102], [-6.156, -1.55, -7.065], [-3.08, -10.78, -7.077], [-3.089, -1.577, -7.045], [-6.169, -10.759, -7.055], [-1.532, -4.63, -6.003], [-4.618, -4.633, -6.001], [-4.613, -7.694, -6.007], [-7.698, -7.688, -6.003], [-1.538, -1.554, -5.979], [-4.626, -1.557, -5.972], [-4.618, -10.77, -5.984], [-7.707, -10.77, -5.977], [-7.699, -9.227, -4.901], [-1.537, -6.159, -4.903], [-1.536, -3.092, -4.899], [-4.616, -9.23, -4.903], [-4.618, -6.164, -4.904], [-4.621, -3.095, -4.896], [-4.619, -0.004, -4.896], [-1.54, -0.003, -4.9], [-6.157, -12.314, -3.81], [-6.157, -9.236, -3.81], [-6.157, -6.157, -3.81], [-3.079, -12.314, -3.81], [-3.079, -9.236, -3.81], [-3.079, -6.157, -3.81], [-3.079, -3.079, -3.81], [-6.157, -3.079, -3.81], [-6.157, -10.775, -2.721], [-6.157, -7.696, -2.721], [-6.157, -4.618, -2.721], [-3.079, -10.775, -2.721], [-3.079, -7.696, -2.721], [-3.079, -4.618, -2.721], [-3.079, -1.539, -2.721], [-6.157, -1.539, -2.721], [-1.539, -1.539, -1.633], [-4.618, -10.775, -1.633], [-4.618, -7.696, -1.633], [-4.618, -1.539, -1.633], [-7.696, -10.775, -1.633], [-7.696, -7.696, -1.633], [-1.539, -4.618, -1.633], [-4.618, -4.618, -1.633], [-1.539, 0.0, -0.544], [-4.618, -9.236, -0.544], [-4.618, -6.157, -0.544], [-4.618, 0.0, -0.544], [-7.696, -9.236, -0.544], [-1.539, -6.157, -0.544], [-1.539, -3.079, -0.544], [-4.618, -3.079, -0.544], [-6.157, -3.079, 0.544], [-3.079, -12.314, 0.544], [-3.079, -9.236, 0.544], [-3.079, -3.079, 0.544], [-6.157, -12.314, 0.544], [-6.157, -9.236, 0.544], [-6.157, -6.157, 0.544], [-3.079, -6.157, 0.544], [-6.157, -1.539, 1.633], [-3.079, -10.775, 1.633], [-3.079, -7.696, 1.633], [-3.079, -1.539, 1.633], [-6.157, -10.775, 1.633], [-6.157, -7.696, 1.633], [-6.157, -4.618, 1.633], [-3.079, -4.618, 1.633], [-4.618, -4.618, 2.721], [-4.618, -1.539, 2.721], [-7.696, -10.775, 2.721], [-1.539, -4.618, 2.721], [-1.539, -1.539, 2.721], [-4.618, -10.775, 2.721], [-4.618, -7.696, 2.721], [-7.696, -7.696, 2.721], [-4.618, -3.079, 3.81], [-7.696, -12.314, 3.81], [-7.696, -9.236, 3.81], [-1.539, -3.079, 3.81], [-4.618, -12.314, 3.81], [-4.618, -9.236, 3.81], [-4.618, -6.157, 3.81], [-1.539, -6.157, 3.81], [-3.079, -6.173, 4.9], [-3.078, -3.073, 4.891], [-6.157, -12.305, 4.901], [-6.157, -6.172, 4.9], [-6.158, -3.078, 4.89], [-3.076, -12.306, 4.906], [-3.079, -9.23, 4.913], [-6.157, -9.233, 4.904], [-3.08, -4.612, 5.966], [-6.16, -4.612, 5.973], [-6.158, -7.706, 5.994], [-6.153, -1.544, 5.988], [-3.077, -1.53, 5.989], [-6.154, -10.776, 6.003], [-3.08, -7.696, 6.007], [-3.075, -10.778, 6.012], [-4.616, -4.646, 7.04], [-1.547, -4.65, 7.045], [-1.535, -1.532, 7.064], [-4.615, -1.537, 7.068], [-4.623, -10.728, 7.107], [-4.634, -7.717, 7.112], [-7.682, -10.725, 7.11], [-7.684, -7.721, 7.113], [-4.645, -6.138, 8.134], [-1.558, -3.072, 8.133], [-1.544, -6.151, 8.152], [-4.595, -3.08, 8.162], [-4.622, -9.236, 8.208], [-4.629, -0.027, 8.18], [-1.519, -0.02, 8.195], [-7.666, -9.23, 8.213], [-6.162, -3.328, 9.137], [-3.067, -3.434, 9.234], [-6.158, -12.091, 9.196], [-3.116, -6.163, 9.229], [-3.066, -11.943, 9.266], [-3.064, -9.318, 9.284], [-6.175, -6.057, 9.312], [-6.117, -9.085, 9.912], [-1.524, -1.59, 10.582], [-4.646, -1.544, 10.602], [-3.188, -7.765, 11.081], [-6.106, -4.16, 11.238], [-6.307, -11.312, 11.309], [-2.474, -4.795, 11.446], [-9.0, -10.809, 11.719], [-5.378, -6.528, 11.918], [-6.813, -2.356, 13.327], [-7.799, -8.165, 13.174], [-4.932, -12.295, 13.406], [-4.481, -3.759, 13.441], [-3.462, -6.353, 13.722], [-4.77, -8.998, 13.586], [-7.003, -10.545, 13.758], [-4.866, -0.693, 14.056], [-1.289, -4.842, 14.217], [-5.492, -6.474, 15.622], [-9.097, -10.389, 15.494], [-2.654, -2.208, 15.59], [-3.395, -4.746, 16.024], [-6.681, -8.871, 15.883], [-0.602, -0.655, 15.921], [-2.57, -7.313, 16.29], [-5.93, -11.345, 16.298], [-5.613, -3.147, 16.283], [-1.407, -4.78, 17.863], [-4.72, -8.816, 17.857], [-4.702, -0.628, 17.882], [-3.575, -3.129, 18.276], [-6.762, -7.247, 18.291], [-3.889, -11.33, 18.18], [-4.521, -5.616, 18.587], [-7.9, -9.719, 18.468], [-1.498, -1.568, 18.567]]}}], "notes_on_the_results": {"notes": ["the search could add or remove atoms at the chemical potentials given, as if from a reservoir, and the interface energy includes what that gained; had the two crystals been their only source, with pure elements left over, the same cells would give 1.73 J/m², or less if those elements reacted in turn"]}, "run_times": ["structure search with the learned potential PET-MAD, 5 runs (104 to 206 atoms): 336 to 1,158 s each on 16 vCPUs (AMD EPYC, Intel Xeon).", "r²SCAN relaxation in our DFT code, 3 runs (150 to 206 atoms): 435 to 635 s each on 16 vCPUs (Intel Xeon).", "r²SCAN single point in our DFT code (150 atoms): 836 s on 16 vCPUs (Intel Xeon).", "r²SCAN single point in our DFT code, 2 runs (198 to 206 atoms): 111 to 194 s each on 16 vCPUs (Intel Xeon)."]}